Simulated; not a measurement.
{"fragment": "O", "formula": "O", "covered_by": "O*, 12 in the cell, or 10.4 a nm²", "face": "NiSi(111)", "about": "Part of a network of reactions for the thermal atomic layer deposition of NiSi on itself. The slab was cut from the crystal at rev-vdW-DF2's lattice (a = 5.156, b = 3.364, c = 5.600 Å), and is 8.2 Å thick, with its lowest 57% of atoms held and Ni and Si outermost. In rev-vdW-DF2 it had the lowest surface energy, by only 1 to 3%, of 39 endings of 9 low-index faces that aren't polar, each in its smallest cell, at chemical potentials midway between those of the film's equilibria with its two neighbouring solids. In rev-vdW-DF2's tests of this slab with Cl, CO and an adatom, a finer k-mesh than the energies' moved an energy of adsorption by up to 0.01 eV (0.8%), a wider cell (where the site was the same) by 0.009 eV (0.7%), and more held layers by 0.03 eV (2.3%), where the percentages are of those energies' mean size.", "method": "Plane-wave PAW DFT in our DFT code. rev-vdW-DF2 made the structures and vibrations, from starts that learned potentials proposed, and r²SCAN+rVV10, optB88-vdW and RPBE are single points on those structures. optB88-vdW is close kin to rev-vdW-DF2, so their agreement shows little. RPBE has no dispersion, so it binds large fragments too weakly, to the slab and to each other. A star marks what is adsorbed. Energies are electronic, with no zero-point energy unless they say so. PET-MAD ran with D3 dispersion. The slab is Ni42Si48, with its lowest 51 atoms held, in a cell of 1.16 nm² by 22.5 Å, with a dipole correction. Its k-mesh is 2×2 shifted for structures and 3×3 shifted for energies, which are extrapolated from a Gaussian smearing of 0.2 eV. Each energy had a search for lower electronic states. rev-vdW-DF2's also tested for a magnet, and the other methods have spin only where it found one. In a bond or a structure the slab's atoms are marked (s) and the layer's (l), and z is from the slab's highest atom under the layer alone. Atoms count as bonded within 1.22 times the sum of their covalent radii plus 0.1 Å, and hollows of different stacking aren't told apart. Wavenumbers are with the slab held still, so by the reduced mass the stretch of a bond to one of its atoms is too low, by up to about half where that atom is much the lighter. The layer is held still too, so the stretch of a heavy atom's bond to one of its light atoms can be several times too low. The layer's copies are spectators, and whatever the equation names is added to them. Every structure has that same count, which stay whole on the slab but are arranged anew, and its energy is taken against the layer alone, as its own search arranged it, which needn't be the lowest way. What is added can squeeze the spectators into the rest of a small cell, which can cost more than on a wide face at this coverage. Only a metal atom that is added, bare or in a complex, may bond to spectators, and not if one of its ligands is their like. Any other bond to one counts as another species, and so as another step. Whether such a layer would form, or last at a process's temperature, isn't tested here.", "the_layer_alone_in_rev-vdW-DF2": {"copies_by_their_bonds": {"O to 2 Si": 9, "O to 2 Ni and 1 Si": 1, "O to 1 Ni and 2 Si": 1, "O to 1 Ni and 1 Si": 1}, "it_rebuilds_the_face": "It moves atoms of the slab by up to about 1.8 Å."}, "known_errors": ["Against 9 binding energies of H, O and small molecules on Ru, Rh and Ir, derived from measurements, the mean absolute error was 0.33 eV (29% of the mean size) in rev-vdW-DF2, 0.49 (43%) in r²SCAN+rVV10, 0.33 (29%) in optB88-vdW and 0.29 (25%) in RPBE. In rev-vdW-DF2, all of them were too strong. RPBE's error is mostly that of NH₃ and two alkanes, which it binds too weakly or not at all. In rev-vdW-DF2, 7 differences between them of over 0.2 eV (0.61 on average) were 25% off, and 100% had the right sign. So rev-vdW-DF2 missed our pass mark (0.2 eV and 25%, with differences under 50% off and 85% right in sign). Trends between faces are barely tested. No measured case had a halogen, a precursor or a large ligand, or was on Mo or a compound.", "That check is of clean faces. Among spectators only two values were checked, water's binding among O on Ru and CO's barrier to burning among O on Rh (with 0.44 of a layer, against the measured 0.5), and the mean absolute error was 0.18 eV (20% of the mean size) in rev-vdW-DF2, 0.33 (37%) in r²SCAN+rVV10, 0.18 (21%) in optB88-vdW and 0.27 (30%) in RPBE. These are too few for a pass.", "A lower arrangement may exist. A fragment that is no step's reactant has seldom had such a start.", "Of 161 random states and tops on covered faces, a search twice as long from another seed found one lower by over 0.1 eV for 29 (18%), by 1.12 eV at most, and only a higher one for 25. It found one for 1 of the 2 that had none.", "In 14 random cases with no spin in the narrower cells, VASP's r²SCAN+rVV10 gave the saddles' heights over their two ends within 0.008 eV of this program's on average (1.0% of their mean size), and 0.04 eV at worst."], "search": "The learned potential PET-MAD relaxed 62 starts, and then 32 changes to the lowest. Some were set aside, as one of the slab's atoms left its site (2 starts); it bonded to a spectator (1 start). Another learned potential relaxed the lowest again. DFT relaxed 2 of the proposed structures.", "reaction": "H2O(g) → O* + H2(g)", "its_energy_eV": {"covered": {"r²SCAN+rVV10": -1.66, "optB88-vdW": -1.7, "RPBE": -1.14, "signs": "agree"}, "clean": {"rev-vdW-DF2": -1.29, "r²SCAN+rVV10": -1.41, "optB88-vdW": -1.39, "RPBE": -0.91}}, "rise_from_the_clean_face_eV": {"r²SCAN+rVV10": -0.24, "optB88-vdW": -0.31, "RPBE": -0.23, "signs": "agree"}, "in_rev-vdW-DF2": {"bonded": "O to 2 Si", "bonded_on_the_clean_face": "O to 2 Si", "bonds_to_the_slab_Å": {"O1–Si(s)": [1.62, 1.63]}, "bader_charge_e": -1.62, "work_function_eV": {"the_layer_alone": 5.76, "with_it": 5.76}, "wavenumbers_cm-1": "260 468 926", "to_the_nearest_spectators_Å": ["O1–O(l) 2.54", "O1–O(l) 2.55", "O1–O(l) 2.66"], "structure_Å": "O1 0.00 0.00 0.39; Si(s) -1.27 -0.84 -0.18; Si(s) 1.59 -0.14 0.06; O(l) 2.17 1.30 0.56; O(l) -2.54 -0.08 0.58; O(l) -1.10 -2.42 0.31"}, "notes_on_the_results": {"doubts": ["O*, with the layer, moves an atom of the slab by about 1.9 Å, so it doesn't simply lie on the face as that was cut."]}, "run_times": ["a search for a fragment's layers with the learned potential PET-MAD (111 atoms): 2,216 s on 16 vCPUs (AMD EPYC).", "anneals by molecular dynamics, and relaxations with a learned potential, and not DFT (102 atoms): 138 s on one shared H100.", "relaxations with a learned potential, and not DFT, 2 runs (102 to 103 atoms): 2 to 3 s each on one shared H100.", "rev-vdW-DF2 relaxation of a slab in our DFT code, 7 runs (102 to 103 atoms): 75 to 273 s each on 16 vCPUs (AMD EPYC, Intel Xeon).", "rev-vdW-DF2 single point on a slab in our DFT code, with a search for lower electronic states, 5 runs (102 to 103 atoms): 22 to 397 s each on 16 vCPUs (AMD EPYC).", "a search for a fragment's poses with the learned potential PET-MAD (91 atoms): 83 s on 16 vCPUs (AMD EPYC).", "a search for a fragment's poses among spectators with the learned potential PET-MAD (103 atoms): 734 s on 16 vCPUs (AMD EPYC).", "r²SCAN+rVV10 single point on a slab in our DFT code, with a search for lower electronic states, 3 runs (102 to 103 atoms): 195 to 345 s each on 16 vCPUs (AMD EPYC, Intel Xeon).", "optB88-vdW single point on a slab in our DFT code, with a search for lower electronic states, 3 runs (102 to 103 atoms): 45 to 116 s each on 16 vCPUs (AMD EPYC, Intel Xeon).", "RPBE single point on a slab in our DFT code, with a search for lower electronic states, 3 runs (102 to 103 atoms): 37 to 56 s each on 16 vCPUs (AMD EPYC, Intel Xeon).", "rev-vdW-DF2 force constants of an adsorbate by finite differences in our DFT code (103 atoms): 111 s on 16 vCPUs (AMD EPYC)."]}